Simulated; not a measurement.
{"material": "A free film of monoclinic (P2₁/c) Hf0.5Zr0.5O2 with (110) faces, 8 layers of cations thick, at its crystal's own lattice, with 1 × (NH3 taken up) on each face of the cell", "series": ["A free film of monoclinic (P2₁/c) Hf0.5Zr0.5O2 with (110) faces, 8 layers of cations thick, at its crystal's own lattice, with both faces ended alike. What changes is the ending.", "A free film of a compound in the phase monoclinic (P2₁/c) with (110) faces, 8 layers of cations thick, at its crystal's own lattice, with 1 × (NH3 taken up) on each face of the cell. What changes is the compound.", "A free film of Hf0.5Zr0.5O2 with faces that come from the fluorite cube's {110}, 8 layers of cations thick, at its crystal's own lattice, with 1 × (NH3 taken up) on each face of the cell. What changes is the phase and its face.", "A free film of monoclinic (P2₁/c) Hf0.5Zr0.5O2 with (110) faces, 8 layers of cations thick, at its crystal's own lattice, with n × (NH3 taken up) on each face of the cell. What changes is the number n."], "method": "Plane-wave PAW DFT in VASP 6.6.1, with static nuclei and a 600 eV cutoff, on a neutral periodic film of Zr8Hf8O32H6N2 with 14 Å of vacuum and a dipole correction. It was cut from the crystal's r²SCAN+rVV10 structure (indexed on a cell of 5.109, 5.208 and 5.269 Å at 90.0°, 99.2° and 90.0°), with a face of 5.269 × 7.295 Å at 96.4°. Hf and Zr fill alternate planes, which cross the film. Energies are on a 2×1 k-mesh that is shifted off Γ. Levels are on a 2×2 one with Γ, which can miss a band's edge, and so are HSE06's energies, as differences from r²SCAN+rVV10's. One-shot HSE06 is HSE06's energy and levels on r²SCAN+rVV10's orbitals, without self-consistency. There is no vibrational energy, substrate or electrode. The learned potential PET-MAD, with an electrostatic term of ours, relaxed 1041 arrangements of a face on 1 cut of the crystal, with the inside held, and then 48 whole films. With its steps, r²SCAN+rVV10 relaxed 3 structures, and this is the lowest that keeps the phase. The others ended +0.16 and +0.16 eV from it. No larger cell was searched, and no other phase unless the film fell into it. Every atom was free, with no symmetry. The other functionals' values are single points on that structure and on its crystal's. By our own marks, a film keeps its phase if at most a twentieth of its middle layers' bonds break, as few are new, and as vectors they lie within 0.42 Å of the crystal's on average. A bond that moves by over 1.2 Å counts as broken.", "known_errors": ["r²SCAN+rVV10's adsorption energies of water, with no vibrations, against 10 heats measured on oxides' powders: 39% off on average (our mark is 25%), and 10 are too large in size; the changes between them are 59% off (mark 50%), and 26 of 33 go the right way. This missed our marks.", "r²SCAN+rVV10's adsorption energies of water and ammonia, with no vibrations, against 6 from thermal desorption off single faces of TiO2 and MgO: 24% off on average (our mark is 25%), and 5 are too large in size; the changes between them are 40% off (mark 50%), and 6 of 6 go the right way. This met our marks.", "r²SCAN+rVV10's surface energies with water, against 7 measured on powders: 62% off on average (our mark is 25%), and 0 are too large in size; the changes between them are 92% off (mark 50%), and 13 of 17 go the right way. This missed our marks.", "The crystals' ionisation energies in HSE06, one-shot or self-consistent, against 9 from photoemission on oxides and GaN: 7% off on average (our mark is 10%), and 3 are too large in size; the changes between them are 71% off (mark 50%), and 24 of 27 go the right way. This missed our marks.", "A search with twice the effort, from another seed, found a lower form, by over 0.02 J/m², in 3 of 34 films with an ending or moved ions that keep their phase. The largest gain was 0.09 J/m², or 8% of their mean surface energy.", "The records give the forms so found, but a film with no such start may have missed as much.", "With hydrogen on the faces, the levels depend on which of several nearly tied arrangements is lowest. In 33 of our first 94 watered films with several forms, those within 0.1 eV of each other differed by over 0.5 eV in the vacuum's step, and by up to 1.9 eV, or 30% of an ionisation energy.", "In PBEsol, Quantum ESPRESSO's energies for each area differ from VASP's by 1.1% on average, in 82 of our bare films.", "On average over the 306 of our bare Hf0.5Zr0.5O2 films that had both, one-shot HSE06 differs from self-consistent HSE06 by 0.2% in the energy for each area, +0.05 eV (+0.6%) in the ionisation energy and +0.13 eV (+2.4%) in the gap."], "doubts": ["Some of these results are doubtful; see the notes after them."], "thickness_at_the_crystal's_density_nm": 1.45, "r²SCAN+rVV10_phase": "Of the 78 bonds that its middle has as cut, it has broken 0, and it has made 0 new. As vectors they lie 0.09 Å from the crystal's. The coordination there is 6.7. So it keeps its phase.", "energies": {"about": "The film's energy over that of its crystal and the gases, for the area of its two faces, so it's their mean. The cell takes up 2 NH3, as free molecules at 0 K.", "surface_energy_J_per_m2": {"r²SCAN+rVV10": 1.139, "r²SCAN": 0.977, "PBEsol": 0.84, "LDA": 0.878, "one-shot HSE06": 0.903, "spread_as_percent_of_the_main_value": 26}, "the_compound's_usual_phase": "monoclinic (P2₁/c)", "the_film's_energy_over_that_phase's_crystal_and_the_gases_meV_per_cation": {"r²SCAN+rVV10": 339.9, "r²SCAN": 291.6, "PBEsol": 250.4, "LDA": 261.8, "one-shot HSE06": 269.2}, "its_own_crystal's_part_of_that_meV_per_cation": {"r²SCAN+rVV10": 0.4, "r²SCAN": 0.3, "PBEsol": 0.1, "LDA": 0.3, "one-shot HSE06": 0.1}, "coverage": "2.62 × (NH3 taken up) per nm²", "energy_of_the_change_from_the_bare_film_eV": {"for": "each (NH3 taken up)", "r²SCAN+rVV10": -1.586, "r²SCAN": -1.426, "PBEsol": -1.456, "LDA": -1.816, "one-shot HSE06": -1.288, "methods_agree_on_the_sign": "yes"}}, "r²SCAN+rVV10_stress": {"about": "The film's stress beyond its crystal's, as the mean of its two faces. It's positive where a face would shrink, and x is along the cell's first axis.", "surface_stress_N_per_m": {"xx": -2.41, "yy": 0.68, "xy": -0.05}}, "levels_eV": {"the_top's_vacuum_over_the_bottom's": {"r²SCAN+rVV10": -0.17, "r²SCAN": -0.17, "PBEsol": -0.16, "LDA": -0.15}, "about_the_edges": "Against the vacuum beside each face. The film's own edges are its last filled and first empty levels, wherever in the film they lie. The crystal's edges are those of the bulk, placed by the mean potential at the middle layers' cations, so they leave out surface states and confinement.", "the_film's_own_edges": {"r²SCAN+rVV10": {"top": {"ionisation_energy": 4.65, "electron_affinity": 0.57}, "bottom": {"ionisation_energy": 4.82, "electron_affinity": 0.74}, "gap": 4.08}, "one-shot HSE06": {"top": {"ionisation_energy": 5.4, "electron_affinity": 0.53}, "bottom": {"ionisation_energy": 5.57, "electron_affinity": 0.7}, "gap": 4.87}}, "the_crystal's_edges": {"r²SCAN+rVV10": {"top": {"ionisation_energy": 4.77, "electron_affinity": 0.45}, "bottom": {"ionisation_energy": 4.94, "electron_affinity": 0.62}, "gap": 4.32}, "one-shot HSE06": {"top": {"ionisation_energy": 5.5, "electron_affinity": 0.0}, "bottom": {"ionisation_energy": 5.67, "electron_affinity": 0.17}, "gap": 5.5}}, "change_in_the_crystal's_ionisation_energy_from_the_bare_film_as_the_faces'_mean": {"r²SCAN+rVV10": -1.27, "one-shot HSE06": -1.27, "methods_agree_on_the_sign": "yes"}}, "r²SCAN+rVV10_structure": {"about": "Coordinations are Hoppe's effective ones, with their weighted bond lengths. An anion's charge is Bader's, with its hydrogens'. A face's anions are those down to 1.2 Å under its outer layer of cations.", "space_group_within_0.05_A": "P1", "its_cut_leaves_two_like_faces": true, "the_crystal": {"coordination": 6.7, "bond_A": 2.134, "bader_charge_e": 2.66, "anions": ["4 O on 3 cations at 2.09 Å, -1.31 e", "4 O on 4 cations at 2.20 Å, -1.36 e"]}, "layers_of_cations_from_the_top": {"coordination": [5.8, 6.6, 6.7, 6.7, 6.7, 6.7, 6.6, 5.7], "bond_A": [2.091, 2.132, 2.127, 2.132, 2.132, 2.126, 2.131, 2.09], "bader_charge_e": [2.59, 2.65, 2.66, 2.66, 2.66, 2.66, 2.65, 2.59]}, "spacings_between_them_A": [1.276, 2.257, 1.435, 2.173, 1.434, 2.26, 1.269], "their_changes_from_the_crystal's_percent": [-15.6, 6.9, -5.1, 3.0, -5.2, 7.1, -16.1], "each_face's_anions_and_any_foreign_ones_inside": {"top": ["1 NH3 on 1 cation at 2.33 Å, +0.06 e", "1 O on 2 cations at 2.02 Å, -1.28 e", "4 O on 3 cations at 2.11 Å, -1.32 e"], "bottom": ["1 NH3 on 1 cation at 2.36 Å, +0.05 e", "1 O on 2 cations at 2.01 Å, -1.28 e", "4 O on 3 cations at 2.11 Å, -1.32 e"]}, "cell_A": [[5.269, 0.0, 0.0], [-0.817, 7.249, 0.0], [0.0, 0.0, 31.6]], "fractional_positions": {"H": "0.2378 0.1430 0.7782; 0.4495 0.3109 0.7606; 0.4141 0.1022 0.7366; 0.6164 0.7063 0.2645; 0.5757 0.4974 0.2403; 0.7843 0.6649 0.2218", "N": "0.3208 0.2032 0.7520; 0.7061 0.6049 0.2484", "O": "0.8958 0.5290 0.7049; 0.3739 0.5236 0.7048; 0.4913 0.9242 0.7027; 0.0129 0.0067 0.6921; 0.7473 0.2511 0.6619; 0.2669 0.3211 0.6418; 0.8943 0.7342 0.6383; 0.3930 0.7316 0.6350; 0.4704 0.0341 0.5935; 0.9722 0.0456 0.5915; 0.6138 0.4375 0.5891; 0.1277 0.5262 0.5690; 0.8261 0.7645 0.5469; 0.3408 0.8539 0.5272; 0.9812 0.2426 0.5234; 0.4831 0.2507 0.5218; 0.5530 0.5511 0.4786; 0.0548 0.5601 0.4769; 0.7002 0.9499 0.4745; 0.2155 0.0429 0.4541; 0.9143 0.2815 0.4317; 0.4274 0.3670 0.4123; 0.0638 0.7572 0.4090; 0.5655 0.7676 0.4071; 0.6431 0.0704 0.3658; 0.1425 0.0679 0.3625; 0.7754 0.4841 0.3594; 0.2935 0.5563 0.3385; 0.0279 0.8022 0.3089; 0.5482 0.8799 0.2988; 0.6637 0.2784 0.2961; 0.1387 0.2729 0.2960", "Hf": "0.0862 0.2983 0.6953; 0.6171 0.5022 0.6541; 0.1632 0.8035 0.5832; 0.7002 0.0159 0.5379; 0.2503 0.3178 0.4690; 0.7814 0.5323 0.4234; 0.3434 0.8321 0.3517; 0.8655 0.0514 0.3129", "Zr": "0.1711 0.7527 0.6888; 0.6924 0.9732 0.6492; 0.2537 0.2727 0.5773; 0.7854 0.4881 0.5318; 0.3349 0.7890 0.4632; 0.8730 0.0018 0.4180; 0.4191 0.3027 0.3467; 0.9505 0.5076 0.3051"}}, "notes_on_the_results": {"doubts": ["The first empty level of the film lies so near the vacuum's that it may be a state of the vacuum."]}, "run_times": ["a crystal's r²SCAN+rVV10 relaxation in VASP, with steps from PET-MAD, 2 runs (12 atoms): 255 to 263 s each on 16 vCPUs (AMD EPYC).", "a search of the faces with the learned potential PET-MAD, 5 runs (48 to 56 atoms): 259 to 624 s each on 16 vCPUs (AMD EPYC, Intel Xeon).", "a film's r²SCAN+rVV10 relaxation in VASP, with steps from PET-MAD, 4 runs (48 to 56 atoms): 281 to 625 s each on 16 vCPUs (AMD EPYC, Intel Xeon).", "relaxations with the learned potential PET-MAD, 2 runs (48 to 56 atoms): 29 to 38 s each on 8 vCPUs (AMD EPYC).", "a film's single points in VASP, in r²SCAN+rVV10, r²SCAN, PBEsol and the LDA, with Bader's charges by critic2, 2 runs (48 to 56 atoms): 744 to 765 s each on 16 vCPUs (AMD EPYC).", "a film's one-shot HSE06 single point in VASP, after one in r²SCAN+rVV10, 2 runs (48 to 56 atoms): 810 to 932 s each on 16 vCPUs (AMD EPYC, Intel Xeon).", "a crystal's single points in VASP, in r²SCAN+rVV10, r²SCAN, PBEsol and the LDA, with Bader's charges by critic2 (12 atoms): 167 s on 8 vCPUs (AMD EPYC).", "a crystal's one-shot HSE06 single point in VASP, after one in r²SCAN+rVV10, 3 runs (12 atoms): 180 to 282 s each on 8 vCPUs (AMD EPYC).", "a crystal's single points in VASP, in r²SCAN+rVV10, r²SCAN, PBEsol and the LDA, with Bader's charges by critic2, 2 runs (12 atoms): 261 to 322 s each on 16 vCPUs (AMD EPYC).", "a film's HSE06 single point in VASP, after one in r²SCAN+rVV10 (48 atoms): 5,384 s on 32 vCPUs (AMD EPYC).", "a crystal's HSE06 single point in VASP, after one in r²SCAN+rVV10 (12 atoms): 856 s on 32 vCPUs (AMD EPYC).", "a molecule's r²SCAN+rVV10 relaxation in VASP, and its single points in the other functionals (4 atoms): 344 s on 16 vCPUs (Intel Xeon)."]}